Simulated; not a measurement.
{"film": "amorphous In–Ga–Zn oxide (In:Ga:Zn = 2:2:1)", "defect": "one added H", "series": "Added H atoms in amorphous In–Ga–Zn oxide (In:Ga:Zn = 2:2:1), from site to site", "method": "Plane-wave PAW DFT in our DFT code, at the one k-point (¼, ¼, ¼) and at the film's own fixed lattice. r²SCAN found the structures, with the middle of a smooth cutoff at 330 eV in the searches and then at 540 eV. HSE06, DD-PBE0 and HISS are single points at those structures, at 510 eV. DD-PBE0 has 1/ε∞ = 0.278 of exact exchange, by the film's calculated ε∞, and HISS is a double range-separated hybrid. An even number of electrons was relaxed without spin, and then tested for a lower magnetic state in r²SCAN, but in the hybrids only at saddles with a narrow gap. \"HSE06, relaxed\" is no single point, but has each structure converged again in HSE06. At each charge DFT relaxed starting structures about the site, and for a full shell that stayed there a learned potential proposed more. The lowest form at the site was taken, which needn't be the lowest in the cell. Where hops were searched, it then settled, step by step, into any lower minimum that it reaches with its electrons kept, either over less than 0.2 eV or, if that minimum is no hop away, by a way no higher than its lowest hop. Values are for the settled form unless they say otherwise. H was searched throughout one sphere, of radius 3.5 Å about an O, so its forms lie at different places. At +1 it's a hydroxyl. At −1 it was searched as H⁻ on metal, and separately as a hydroxyl beside two electrons that metals trap within 4.2 Å of the H, and a level takes the lower of those in each method unless it says otherwise. That second search mostly began by drawing two metals together as the O between them made way. It had no learned potential, hops or settling, so how fast its form arises is unknown, and charge 0 wasn't started from it. A hop moves an O or H by over 1.5 Å to another site, or changes what an H is bonded to. It keeps any trapped electrons at every minimum and saddle on its way, and in r²SCAN has a barrier back of at least 0.15 eV. Its barrier is r²SCAN's highest saddle over the start, with no zero-point energy or correction for images. Where it has several, those within 0.1 eV of that one were tested too, and some lower ones, as where its prefactor is large. Its rate adds the waiting time over any of them that lengthens the wait by a quarter or more in some method. An untested one may still be the slowest. A rate is along that one way, and counts no time in any minimum but the start. A hop's end may fall further. A single hop may be undone, so these aren't the activation energies of diffusion. Climbing-image nudged elastic bands (NEBs) ran towards the likeliest neighbouring minima. A saddle was sought at each hump, and any that converged was relaxed down both sides, until saddles, or NEBs with no hump, joined the two ends, or a few rounds had run. The lowest hops found are given, with each sort of end in turn. Rates are from harmonic transition-state theory with quantum modes and no thermal expansion, times Skodje and Truhlar's tunnelling factor for a parabolic barrier. A prefactor is one saddle's rate divided by exp(−barrier/kT), so it includes the zero-point energy, which the barrier leaves out. Every method's rate has r²SCAN's prefactor, in which any other mode within 15 cm⁻¹ of zero counts as 15. The modes are the whole cell's, at the lower cutoff. Structures and charges are r²SCAN's. In, Ga and Zn count as bonded to O within 2.65, 2.35 and 2.5 Å, and to H within 2.45, 2.2 and 2.25. A bond to O is broken or made if it passes that by 0.15 Å on both sides. Coordinates are in Å from the O, the vacant site, the H or the middle of two H.", "film's_making": "The film is modelled by 8 cubic, periodic and stoichiometric cells of 168 atoms, with no surface and no hydrogen of their own. A learned potential cooled each from a melt, at 10 K/ps from 1,900 to 700 K, at no pressure. r²SCAN relaxed the cells to zero pressure, though a cube keeps a shear stress of about 1 GPa, and aged them: it put a vacancy (neutral, and +2) or a proton at each O, or a hydride beside each metal atom, relaxed, undid that and relaxed again, and kept any form that was over 0.04 eV lower with no O–O or metal–metal bond. A wider search can still find lower ones. A sputtered or ALD film isn't made so, and its structure may differ.", "known_errors": "At 34 sites r²SCAN's search was repeated with twice the effort and another seed. Of their 50 lowest barriers, 37 stayed within 0.05 eV. The rest moved by a median of 24%, and three several-fold, mostly as the defect began in another form. At the full cutoff and with opposite finite differences, 12 hops' r²SCAN prefactors moved by 0.08 of a decade (root mean square; 20%), but the harmonic approximation itself wasn't tested. Converged again in cells eight times as large, in r²SCAN at the lower cutoff, 61 barriers moved by 0.10 eV (root mean square; 12% of their mean), and most where the defect rearranges the film widely. Nine more had saddles whose filled level lay over r²SCAN's conduction edge or within 0.3 eV of it, and at least four of those ionised. Even with their electrons kept at the defect, the nine fell by 25% on average (17% in HSE06 at those structures), and two by over 75%. At the same structures, 31 r²SCAN barriers differed in VASP by 0.05 eV (root mean square; 6%). Against the RPA at the same structures, 36 barriers of defects with H were on average 12% lower in r²SCAN, and 7 to 8% in HSE06 and DD-PBE0, while HISS's scattered by 12%. For 24 of bare vacancies, the root mean square difference was 5% in HSE06 and DD-PBE0, 10% in r²SCAN and 14% in HISS. ", "lab_check": "We found no measurement of single hops in a film, or of H⁻'s, so only H⁺'s long-range diffusion was tested. For H⁺ in crystalline In₂O₃, HSE06's diffusivity at 450 °C was 6 times the measured one, within our bar of 30 times, but its activation energy was 44% (0.21 eV) too high, which misses our bar of 25%. In amorphous InGaZnO₄, HSE06's diffusivity (a geometric mean of eight cells) was off from four measured ones by a factor of 12 (from the logarithms' root mean square), within the bar of 30, being about 12 times too low at 100 °C and 19 times too high at 400. Its activation energy was 54% (0.44 eV) over the slope through those four, which misses the bar of 25%, and the other methods' were 46 to 68% over. The search was widened after the first comparison, in which HSE06 had a factor of 14 and 61%. The four are from one study, by way of a later paper's figure, of films rich in H whose ratio we took to be 1:1:1, and don't lie on one line: deuterium's slope up to 200 °C is 0.89 eV, and H's from 300 °C is 1.29. In crystalline ZnO, where we set no bar as measured slopes disagree, HSE06's diffusivity at 300 °C was about 85 times two measured ones, which traps may lower. Models of films' anneals and transistors' drift that were built on like calculations have missed their tests against measurements.", "cell": {"atoms": "In28 Ga28 Zn14 O98", "side_Å": 12.82, "film's_density_g/cm³": 5.88}, "site": "cell 5, site 90, an O that was chosen at random, apart from its cell's others", "charges": [{"charge": "+1", "start": {"hydrogen_is": "a hydroxyl", "hydrogen": [{"nearest_O_Å": 0.986, "next_O_Å": 1.7, "between_those_O_Å": 2.67, "nearest_O's_metals": "Zn at 1.99 Å (4 O), In at 2.15 Å (6 O)", "Bader_charge_e": 0.61}]}, "search": "22 relaxations at neighbouring places, 29 NEBs and 39 saddles", "hops": [{"hop": "the proton moves to another O", "saddles_on_the_way": 2, "at_the_highest": "a rearrangement on the way", "H_moves_Å": [2.28], "film's_change": {"furthest_move": "Zn by 1.42 Å", "move_over_0.5_Å": "2 Zn, 2 In, 6 O and 1 Ga", "bonds_broken": "6 In–O, 2 Ga–O and 1 Zn–O", "bonds_made": "5 In–O, 1 Ga–O and 1 Zn–O"}, "saddle": {"its_unstable_mode_moves_most": "In", "hydrogen": [{"nearest_O_Å": 0.991, "next_O_Å": 1.75, "between_those_O_Å": 2.71, "nearest_O's_metals": "Ga at 1.86 Å (4 O), Zn at 2.10 Å (4 O), Ga at 2.29 Å (5 O)", "Bader_charge_e": 0.61}], "moving_O's_metals": "Ga at 1.85 Å (4 O), Zn at 2.06 Å (4 O), In at 2.07 Å (4 O), In at 2.60 Å (6 O)", "atoms_within_3.5_Å_of_the_moving_O_xyz": "O 0.00 0.00 0.00; Ga 0.36 -1.78 0.33; Zn 0.49 1.52 1.29; In -1.99 0.39 -0.43; In 2.50 0.27 -0.65; O 1.44 1.85 -1.41; O 2.22 -1.61 0.24; O -0.51 2.83 0.31; O -2.42 -1.67 0.11; O -0.20 -2.20 2.00; O 2.46 1.12 1.38; O -0.16 -2.89 -1.01; O -0.37 0.93 2.98; In 0.16 1.42 -2.97; O -2.13 1.01 -2.39", "imaginary_wavenumber_cm⁻¹": 34}, "end": {"hydrogen_is": "a hydroxyl", "hydrogen": [{"nearest_O_Å": 0.995, "next_O_Å": 1.68, "between_those_O_Å": 2.64, "nearest_O's_metals": "Ga at 1.86 Å (4 O), Zn at 2.07 Å (4 O), Ga at 2.33 Å (5 O)", "Bader_charge_e": 0.62}]}, "end_over_the_start_eV": {"r²SCAN": 0.52, "HSE06": 0.56, "DD-PBE0": 0.58, "HISS": 0.59, "HSE06, relaxed": 0.56}, "barrier_eV": {"r²SCAN": 0.67, "HSE06": 0.72, "DD-PBE0": 0.74, "HISS": 0.78, "HSE06, relaxed": 0.69}, "barrier's_range_across_methods": {"eV": 0.11, "percent_of_their_mean": 16}, "zero-point_change_eV": -0.03, "other_saddles_that_slow_it": [{"over_r²SCAN's_highest_eV": {"r²SCAN": -0.01, "HSE06": 0.0, "DD-PBE0": 0.0, "HISS": 0.04}, "imaginary_wavenumber_cm⁻¹": 459, "zero-point_change_eV": -0.13, "prefactor_THz": {"100 °C": 640.0, "250 °C": 250.0, "400 °C": 160.0}}], "rates": {"100 °C": {"prefactor_THz": 130.0, "log10_of_the_rate_per_second": {"r²SCAN": 5.0, "HSE06": 4.3, "DD-PBE0": 4.0, "HISS": 3.3, "HSE06, relaxed": 4.7}, "range_in_decades": 1.7, "H's_rate_over_D's": 1.2}, "250 °C": {"prefactor_THz": 130.0, "log10_of_the_rate_per_second": {"r²SCAN": 7.5, "HSE06": 7.0, "DD-PBE0": 6.8, "HISS": 6.2, "HSE06, relaxed": 7.3}, "range_in_decades": 1.3, "H's_rate_over_D's": 1.3}, "400 °C": {"prefactor_THz": 130.0, "log10_of_the_rate_per_second": {"r²SCAN": 8.8, "HSE06": 8.5, "DD-PBE0": 8.3, "HISS": 7.8, "HSE06, relaxed": 8.7}, "range_in_decades": 1.0, "H's_rate_over_D's": 1.3}}, "notes": ["Its rates, and H's over D's (in r²SCAN), count the other saddle given too, while the barrier and the prefactor beside them are those of r²SCAN's highest alone. A height over it is from single points at both saddles, as the search left them, with spin tested only at a narrow gap. Relaxed HSE06 takes HSE06's."]}, {"hop": "the proton moves to another O", "saddles_on_the_way": 2, "H_moves_Å": [4.73], "film's_change": {"furthest_move": "Zn by 1.41 Å", "move_over_0.5_Å": "1 Zn", "bonds_broken": "1 In–O and 1 Zn–O", "bonds_made": "1 Zn–O"}, "saddle": {"its_unstable_mode_moves_most": "H", "hydrogen": [{"nearest_O_Å": 0.971, "next_O_Å": 1.79, "between_those_O_Å": 2.64, "nearest_O's_metals": "Ga at 1.87 Å (5 O), In at 2.21 Å (6 O)", "Bader_charge_e": 0.54}], "atoms_within_3.5_Å_of_the_moving_H_xyz": "H 0.00 0.00 0.00; O -0.23 -0.51 0.80; O -0.57 1.30 -1.09; Ga -0.44 -2.06 -0.23; In 1.76 0.83 -0.89; O 1.22 -1.22 -1.34; In -1.62 1.21 0.86; O 2.59 0.90 0.97; O -0.16 2.44 1.69; O -1.50 -1.89 -1.87; Ga 1.52 1.88 2.14; Zn -1.76 0.89 -2.64; O -3.31 -0.07 0.09; O -1.80 -2.68 0.96; O 2.57 -2.02 1.04; O -2.16 0.16 2.74; Zn -0.21 3.27 -1.23", "imaginary_wavenumber_cm⁻¹": 183}, "end": {"hydrogen_is": "a hydroxyl", "hydrogen": [{"nearest_O_Å": 0.966, "next_O_Å": 2.37, "between_those_O_Å": 3.1, "nearest_O's_metals": "Ga at 1.94 Å (5 O), In at 2.23 Å (6 O), In at 2.37 Å (6 O)", "Bader_charge_e": 0.58}]}, "end_over_the_start_eV": {"r²SCAN": -0.12, "HSE06": -0.04, "DD-PBE0": -0.04, "HISS": -0.03, "HSE06, relaxed": -0.04}, "barrier_eV": {"r²SCAN": 0.94, "HSE06": 1.04, "DD-PBE0": 1.06, "HISS": 1.15, "HSE06, relaxed": 1.05}, "barrier's_range_across_methods": {"eV": 0.21, "percent_of_their_mean": 20}, "zero-point_change_eV": -0.03, "rates": {"100 °C": {"prefactor_THz": 14.0, "log10_of_the_rate_per_second": {"r²SCAN": 0.4, "HSE06": -0.9, "DD-PBE0": -1.2, "HISS": -2.4, "HSE06, relaxed": -1.0}, "range_in_decades": 2.8, "H's_rate_over_D's": 1.0}, "250 °C": {"prefactor_THz": 15.0, "log10_of_the_rate_per_second": {"r²SCAN": 4.1, "HSE06": 3.1, "DD-PBE0": 3.0, "HISS": 2.1, "HSE06, relaxed": 3.1}, "range_in_decades": 2.0, "H's_rate_over_D's": 1.0}, "400 °C": {"prefactor_THz": 15.0, "log10_of_the_rate_per_second": {"r²SCAN": 6.1, "HSE06": 5.4, "DD-PBE0": 5.2, "HISS": 4.6, "HSE06, relaxed": 5.3}, "range_in_decades": 1.5, "H's_rate_over_D's": 1.0}}}, {"hop": "the proton moves to another O", "saddles_on_the_way": 3, "at_the_highest": "a rearrangement on the way", "H_moves_Å": [4.07], "film's_change": {"furthest_move": "Zn by 1.34 Å", "move_over_0.5_Å": "1 Zn and 1 Ga", "bonds_broken": "1 In–O, 1 Ga–O and 1 Zn–O", "bonds_made": "1 Ga–O and 1 Zn–O"}, "saddle": {"its_unstable_mode_moves_most": "Zn", "hydrogen": [{"nearest_O_Å": 1.01, "next_O_Å": 1.68, "between_those_O_Å": 2.69, "nearest_O's_metals": "Zn at 2.03 Å (4 O), Ga at 2.08 Å (5 O), In at 2.33 Å (5 O)", "Bader_charge_e": 0.6}], "atoms_within_3.5_Å_of_the_moving_H_xyz": "H 0.00 0.00 0.00; O -0.18 -0.98 -0.17; O 0.45 1.60 0.28; Zn -2.19 -0.81 0.00; Ga 0.97 -1.58 1.47; Zn -0.85 1.24 -1.84; In 1.56 -1.15 -1.71; O 1.25 0.00 2.35; O 2.50 -1.02 0.15; O -2.14 0.23 1.64; In -0.33 1.44 2.32; In 2.54 1.01 0.85; O 0.61 0.46 -2.79; O -2.57 0.47 -1.39; O -0.47 -2.22 2.56", "imaginary_wavenumber_cm⁻¹": 76}, "end": {"hydrogen_is": "a hydroxyl", "hydrogen": [{"nearest_O_Å": 0.987, "next_O_Å": 1.91, "between_those_O_Å": 2.89, "nearest_O's_metals": "Zn at 1.98 Å (4 O), In at 2.24 Å (5 O), In at 2.59 Å (5 O)", "Bader_charge_e": 0.58}]}, "end_over_the_start_eV": {"r²SCAN": 0.36, "HSE06": 0.46, "DD-PBE0": 0.48, "HISS": 0.57, "HSE06, relaxed": 0.45}, "barrier_eV": {"r²SCAN": 0.99, "HSE06": 1.11, "DD-PBE0": 1.14, "HISS": 1.28, "HSE06, relaxed": 1.09}, "barrier's_range_across_methods": {"eV": 0.3, "percent_of_their_mean": 26}, "zero-point_change_eV": -0.04, "other_saddles_that_slow_it": [{"over_r²SCAN's_highest_eV": {"r²SCAN": -0.05, "HSE06": -0.04, "DD-PBE0": -0.04, "HISS": -0.05}, "imaginary_wavenumber_cm⁻¹": 85, "zero-point_change_eV": -0.04, "prefactor_THz": {"100 °C": 14.0, "250 °C": 13.0, "400 °C": 12.0}}], "rates": {"100 °C": {"prefactor_THz": 13.0, "log10_of_the_rate_per_second": {"r²SCAN": -0.3, "HSE06": -2.0, "DD-PBE0": -2.3, "HISS": -4.3, "HSE06, relaxed": -1.8}, "range_in_decades": 4.0, "H's_rate_over_D's": 1.0}, "250 °C": {"prefactor_THz": 11.0, "log10_of_the_rate_per_second": {"r²SCAN": 3.4, "HSE06": 2.2, "DD-PBE0": 2.0, "HISS": 0.6, "HSE06, relaxed": 2.4}, "range_in_decades": 2.8, "H's_rate_over_D's": 1.0}, "400 °C": {"prefactor_THz": 10.0, "log10_of_the_rate_per_second": {"r²SCAN": 5.5, "HSE06": 4.5, "DD-PBE0": 4.3, "HISS": 3.3, "HSE06, relaxed": 4.7}, "range_in_decades": 2.2, "H's_rate_over_D's": 1.0}}, "notes": ["Its rates, and H's over D's (in r²SCAN), count the other saddle given too, while the barrier and the prefactor beside them are those of r²SCAN's highest alone. A height over it is from single points at both saddles, as the search left them, with spin tested only at a narrow gap. Relaxed HSE06 takes HSE06's."]}]}, {"charge": "−1", "start": {"hydrogen_is": "H on metal", "hydrogen": [{"nearest_O_Å": 2.631, "its_metals": "Zn at 1.64 Å (3 O), In at 1.93 Å (5 O)", "Bader_charge_e": -0.43}]}, "search": "22 relaxations at neighbouring places, 16 NEBs and 27 saddles", "ionising": "It can give electrons to the conduction band, as it becomes a hydroxyl. In r²SCAN the lowest such way found has its top 1.63 eV over the start. That is only an upper bound, and has no rate, since the band lies well over its true edge at this k-point.", "hops": [{"hop": "from H on metal to a hydroxyl", "saddles_on_the_way": 1, "H_moves_Å": [1.45], "film's_change": {"furthest_move": "O by 0.43 Å", "bonds_made": "1 In–O and 1 Zn–O"}, "saddle": {"its_unstable_mode_moves_most": "H", "hydrogen": [{"nearest_O_Å": 1.434, "next_O_Å": 2.75, "between_those_O_Å": 2.9, "nearest_O's_metals": "Zn at 1.94 Å (4 O), Zn at 1.96 Å (5 O), In at 2.20 Å (6 O)", "its_metals": "Zn at 1.83 Å (3 O), In at 2.43 Å (5 O)", "Bader_charge_e": 0.0}], "atoms_within_3.5_Å_of_the_moving_H_xyz": "H 0.00 0.00 0.00; O 0.18 -0.66 -1.26; Zn 0.40 1.67 0.64; In -0.73 -0.18 2.31; Zn 1.29 0.68 -2.12; O -2.09 1.14 -1.37; Zn -1.57 -0.72 -2.14; In 2.42 -0.89 0.99; O 0.81 -1.59 2.15; O 0.46 2.43 -1.31; O 2.70 0.13 -0.81; O 2.28 2.05 1.10; In 0.85 -2.73 -1.58; O -0.90 2.94 1.32; O -2.54 -1.46 1.71; O -0.73 -3.36 -0.07; Ga -1.21 2.48 -2.15", "imaginary_wavenumber_cm⁻¹": 1295}, "end": {"hydrogen_is": "a hydroxyl", "hydrogen": [{"nearest_O_Å": 0.986, "next_O_Å": 2.65, "between_those_O_Å": 2.83, "nearest_O's_metals": "Zn at 2.00 Å (4 O), Zn at 2.01 Å (5 O), In at 2.26 Å (6 O)", "Bader_charge_e": 0.52}], "trapped_electrons": {"of_the_highest_filled_level": "Zn with 3 O has 15% (and gains 0.44 e), In with 5 O has 12% (and gains 0.42 e)", "closest_of_those_metals": "Zn–In at 2.72 Å, against 3.26 in the perfect film"}}, "end_over_the_start_eV": {"r²SCAN": 0.2, "HSE06": 0.26, "DD-PBE0": 0.35, "HISS": 0.65, "HSE06, relaxed": 0.21}, "barrier_eV": {"r²SCAN": 0.85, "HSE06": 0.96, "DD-PBE0": 1.02, "HISS": 1.28, "HSE06, relaxed": 0.96}, "barrier's_range_across_methods": {"eV": 0.43, "percent_of_their_mean": 42}, "zero-point_change_eV": -0.11, "rates": {"100 °C": {"prefactor_THz": 720.0, "log10_of_the_rate_per_second": {"HSE06": 1.9, "DD-PBE0": 1.1, "HISS": -2.5, "HSE06, relaxed": 2.0}, "range_in_decades": 4.4, "H's_rate_over_D's": 4.5}, "250 °C": {"prefactor_THz": 180.0, "log10_of_the_rate_per_second": {"HSE06": 5.0, "DD-PBE0": 4.4, "HISS": 1.9, "HSE06, relaxed": 5.0}, "range_in_decades": 3.2, "H's_rate_over_D's": 2.4}, "400 °C": {"prefactor_THz": 100.0, "log10_of_the_rate_per_second": {"HSE06": 6.8, "DD-PBE0": 6.4, "HISS": 4.4, "HSE06, relaxed": 6.9}, "range_in_decades": 2.5, "H's_rate_over_D's": 1.9}}, "notes": ["At the saddle, in r²SCAN, the highest filled level lies over the conduction edge or within 0.3 eV of it, so in a larger cell the band may take its electrons.", "At the end, in r²SCAN, HSE06 and HISS, the highest filled level lies over the conduction edge or within 0.3 eV of it, so in a larger cell the band may take its electrons."]}, {"hop": "H moves among the metals", "saddles_on_the_way": 2, "H_moves_Å": [2.8], "film's_change": {"furthest_move": "O by 2.48 Å", "move_over_0.5_Å": "7 O, 2 Zn, 2 Ga and 1 In", "bonds_broken": "6 In–O, 1 Ga–O and 3 Zn–O", "bonds_made": "3 In–O and 3 Zn–O"}, "saddle": {"its_unstable_mode_moves_most": "H", "hydrogen": [{"nearest_O_Å": 2.232, "its_metals": "Zn at 1.58 Å (3 O), Zn at 1.75 Å (4 O), In at 2.35 Å (5 O)", "Bader_charge_e": -0.42}], "atoms_within_3.5_Å_of_the_moving_H_xyz": "H 0.00 0.00 0.00; Zn 0.33 0.87 -1.27; Zn -1.23 -1.20 -0.34; O -1.67 -0.33 1.44; O 1.60 1.58 0.19; O 0.53 -2.14 -0.65; In 0.55 1.06 2.02; O -2.01 -0.07 -1.73; Ga 1.61 -2.04 1.05; O 1.96 -0.48 1.97; O -0.70 2.46 -1.64; O 1.38 0.19 -2.87; Ga -2.59 1.27 1.62; Ga -2.47 1.69 -1.50; In 2.30 -1.55 -1.98; O -1.12 2.35 2.29; In 3.40 0.49 0.61", "imaginary_wavenumber_cm⁻¹": 120}, "end": {"hydrogen_is": "H on metal", "hydrogen": [{"nearest_O_Å": 2.185, "its_metals": "Zn at 1.72 Å (4 O), In at 1.82 Å (4 O)", "Bader_charge_e": -0.4}]}, "end_over_the_start_eV": {"r²SCAN": 1.04, "HSE06": 1.05, "DD-PBE0": 1.07, "HISS": 1.14, "HSE06, relaxed": 1.01}, "barrier_eV": {"r²SCAN": 1.52, "HSE06": 1.58, "DD-PBE0": 1.6, "HISS": 1.74, "HSE06, relaxed": 1.56}, "barrier's_range_across_methods": {"eV": 0.22, "percent_of_their_mean": 14}, "zero-point_change_eV": -0.03, "other_saddles_that_slow_it": [{"over_r²SCAN's_highest_eV": {"r²SCAN": -0.02, "HSE06": -0.01, "DD-PBE0": 0.01, "HISS": 0.12}, "imaginary_wavenumber_cm⁻¹": 98, "zero-point_change_eV": -0.08, "prefactor_THz": {"100 °C": 260.0, "250 °C": 190.0, "400 °C": 170.0}}], "rates": {"100 °C": {"prefactor_THz": 45.0, "log10_of_the_rate_per_second": {"HSE06": -7.7, "DD-PBE0": -8.1, "HISS": -10.7, "HSE06, relaxed": -7.5}, "range_in_decades": 3.2, "H's_rate_over_D's": 0.9}, "250 °C": {"prefactor_THz": 49.0, "log10_of_the_rate_per_second": {"HSE06": -1.6, "DD-PBE0": -1.9, "HISS": -3.7, "HSE06, relaxed": -1.5}, "range_in_decades": 2.2, "H's_rate_over_D's": 0.9}, "400 °C": {"prefactor_THz": 51.0, "log10_of_the_rate_per_second": {"HSE06": 1.8, "DD-PBE0": 1.6, "HISS": 0.2, "HSE06, relaxed": 1.9}, "range_in_decades": 1.7, "H's_rate_over_D's": 1.0}}, "notes": ["At the saddle, in r²SCAN, the highest filled level lies over the conduction edge or within 0.3 eV of it, so in a larger cell the band may take its electrons.", "Its rates, and H's over D's (in r²SCAN), count the other saddle given too, while the barrier and the prefactor beside them are those of r²SCAN's highest alone. A height over it is from single points at both saddles, as the search left them, with spin tested only at a narrow gap. Relaxed HSE06 takes HSE06's."]}]}], "note_on_the_runs": "A run of rough relaxations has up to four, with the time of all and the steps of the longest.", "run_times": ["rough r²SCAN relaxations of a search, in our DFT code, 12 runs (169 atoms): 105 to 629 s each on 8 vCPUs (AMD EPYC).", "rough r²SCAN bands, with their saddles and descents, in our DFT code, 45 runs (169 atoms): 209 to 3,154 s each on 8 vCPUs (AMD EPYC).", "r²SCAN saddle search and single point, in our DFT code, 6 runs (169 atoms): 225 to 449 s each on 8 vCPUs (AMD EPYC).", "single points in HSE06, DD-PBE0, HISS, with the search for lower states, in our DFT code, 9 runs (169 atoms): 37 to 110 s each on one H200.", "HSE06 saddle search and single point, in our DFT code, 5 runs (169 atoms): 29 to 51 s each on one H200.", "r²SCAN relaxation and single point, in our DFT code, 5 runs (169 atoms): 225 to 467 s each on 8 vCPUs (AMD EPYC).", "HSE06 relaxation and single point, in our DFT code, 3 runs (169 atoms): 20 to 35 s each on one H200.", "the whole cell's rough r²SCAN force constants, by finite differences, in our DFT code, 7 runs (169 atoms): 171 to 218 s each on one H200.", "single points in HSE06, DD-PBE0, HISS, with the search for lower states, in our DFT code (169 atoms): 41 s on one H100.", "HSE06 relaxation and single point, in our DFT code, 2 runs (169 atoms): 25 s each on one H100.", "the whole cell's rough r²SCAN force constants, by finite differences, in our DFT code, 4 runs (169 atoms): 196 to 236 s each on one H100.", "single points in r²SCAN, HSE06, DD-PBE0, HISS, with the search for lower states, in our DFT code, 8 runs (169 atoms): 41 to 119 s each on one H100."]}